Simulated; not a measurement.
{"formula": "Ba8In2Bi", "space_group": "C2/m", "property": "magnetic ground state among collinear orders", "method": {"name": "r²SCAN", "program": "dft", "known_error": "On metals with no moment on V to Ni or in an f shell in our tests, it told rightly whether a magnet has a net moment or is an antiferromagnet in 4 of 7, gave moments to 7 of 18 that have no magnetic order, and made weak magnets' moments several times too large. Its competing phases and elements may have used any of our builds. Put on one zero, their energies agreed within 0.13 meV per atom in nine of ten, but about one magnetic run in fifty ended in another state."}, "notes": ["The moments are spins alone, and a site's is that within a sphere whose radius is about 0.4 of its atom's shortest bond.", "A label such as Ba1 counts that element's sites, in the structure's order.", "The values with spin–orbit coupling rest on a further run, with no atom moved and the spins started along c. All the others leave it out.", "The polarisation is averaged over about 0.1 eV."], "caution": "Some of these results are doubtful; see the notes after them.", "values": {"magnetic_order": "ferrimagnetic", "kind_of_order_is_decided_in_this_method": false, "net_moment_μB_per_formula_unit": 2.94, "magnetisation_T": 0.064, "site_moments_μB": {"Ba1": 0.17, "Ba2": 0.07, "Ba3": 0.09, "Ba4": 0.12, "In": -0.09, "Bi": -0.04}, "spin_polarisation_at_fermi_level_percent": 79, "with_spin_orbit": {"sizes_of_spin_moments_μB": {"Ba": 0.11}, "net_spin_moment_μB_per_formula_unit": 2.92}, "without_it_on_the_same_k_points": {"sizes_of_spin_moments_μB": {"Ba": 0.11}, "net_spin_moment_μB_per_formula_unit": 2.9}, "list_of_orders": [{"order": "parallel spins on Ba1 with In opposed", "energy_meV_per_magnetic_atom": 0}, {"order": "no moments", "energy_meV_per_magnetic_atom": 23}]}, "structure": {"cell": {"a": 21.949, "b": 6.012, "c": 8.46, "beta": 107.76}, "sites": [["Ba", "4i", 0.0965, 0, 0.441], ["Ba", "4i", 0.1664, 0, 0.9645], ["Ba", "4i", 0.2905, 0, 0.6842], ["Ba", "4i", 0.4703, 0, 0.2098], ["In", "4i", 0.3186, 0, 0.2962], ["Bi", "2a", 0, 0, 0]], "relaxed_in": "r²SCAN", "starting_structure": "a calculated one from the Alexandria database"}, "ground_state": {"method": "r²SCAN", "program": "dft", "energy_above_hull_meV_per_atom": 36}, "notes_on_the_results": {"notes": ["By their coarse meshes of k-points, the list's energies can be several meV off.", "The magnetic order is undecided, since a rougher run with opposed spins, which are slight within the atomic spheres, ended near or below parallel spins and wasn't followed up. The values are for the lowest of the other states. Spins are opposed in all of the Ba3–In pairs at 3.52 Å and in all of the Ba4–In pairs at 3.62 Å. DFT often gives a metal weak moments that the real one lacks, so this one's may not be real.", "No state is clearly lower than this one, of those found from 13 collinear starts. The list's distances and energies, per magnetic atom, are from rougher runs with fewer k-points, on the structure relaxed from parallel spins. With the two compared states relaxed and with the full k-points, the best other state whose large spins aren't parallel lies 19.1 meV per magnetic atom higher. One rougher run, whose opposed spins are slight within the atomic spheres, ended 0.2 meV per magnetic atom above parallel spins, and isn't counted among the other states. So parallel spins may lead by less or not at all. The atoms that count as magnetic here are 3/4 of the Ba and all of the In.", "It isn't a half-metal: the minority spin has a gap of 0.09 eV, but the Fermi level lies 0.19 eV above it."]}}